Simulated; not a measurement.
{"formula": "C20H12B2Br2", "space_group": "P2_1/c", "property": "relaxed structure and formation energy", "method": {"name": "r²SCAN+rVV10", "program": "dft", "known_error": "On molecular and organic crystals with hydrogen in our tests, none with a Hubbard U, it put 14 formation energies 0.1 eV per atom below their measured enthalpies, and made volumes 5% too small, on average. Its competing phases and elements may have used any of our builds. Put on one zero, their energies agreed within 0.13 meV per atom in nine of ten, but about one magnetic run in fifty ended in another state."}, "notes": ["The hull is built from a list of measured and predicted phases of these elements, in the same method. Most of those were relaxed by a learned potential and then loosely by DFT, which in a few left the potential's cell as it was.", "The formation energy leaves out zero-point energy, which matters with so much hydrogen.", "The cohesive energy is relative to free atoms, and not to free molecules.", "An organic compound can lie far above the hull and still keep, since its bonds change only over high barriers.", "The groups are judged by their atoms' distances, and leave out bonds to metals.", "A label such as C1 counts that element's sites, in the structure's order.", "Our list of phases has no other structure of this formula, so none was compared.", "In a crystal of molecules, the gap in r²SCAN+rVV10 was typically 35 to 45% narrower than by G₀W₀ in our tests."], "values": {"formation_energy_eV_per_atom": -0.026, "energy_above_hull_meV_per_atom": 128, "cohesive_energy_eV_per_atom": 5.52, "band_gap_eV": 2.07, "gap_is_direct": false, "least_direct_gap_eV": 2.28, "density_g_per_cm3": 1.87, "volume_Å3_per_atom": 10.68, "magnetic_order": "none", "covalent_groups_of_non_metals_per_formula_unit": {"C20H12B2Br2": 1}, "dimensions_of_bonding": 0, "is_polar": false, "nearest_neighbours_Å": {"C–H": 1.08, "C–C": 1.37, "C–B": 1.54, "B–Br": 1.95}, "neighbours": {"C1 and C6": "3 C at 1.41 to 1.43 Å", "C2, C3, C4, C5, C7 and C9": "1 H at 1.08 to 1.09 Å and 2 C at 1.37 to 1.41 Å (C–C–C 120 to 122°)", "C8 and C10": "2 C at 1.38 to 1.45 Å and 1 B at 1.54 Å", "H1, H2, H3, H4, H5 and H6": "1 C at 1.08 to 1.09 Å", "B": "2 C at 1.54 Å (123° apart) and 1 Br at 1.95 Å", "Br": "1 B at 1.95 Å"}, "lowest_mixture_of_other_formulas": [{"formula": "C", "share_of_atoms": 0.463}, {"formula": "CH4", "space_group": "I-43m", "share_of_atoms": 0.417, "formation_energy_eV_per_atom": -0.258, "structure_is_from": "the Materials Project"}, {"formula": "BBr3", "space_group": "P6_3/m", "share_of_atoms": 0.074, "formation_energy_eV_per_atom": -0.555, "structure_is_from": "the Materials Project"}, {"formula": "B4C", "space_group": "Cm", "share_of_atoms": 0.046, "formation_energy_eV_per_atom": -0.13, "structure_is_from": "the Materials Project"}], "energy_above_that_mixture_meV_per_atom": 128}, "measured": ["Measured at 123 K: a = 3.932 Å, b = 19.055 Å, c = 10.609 Å and β = 92.27° (Chen et al., Organometallics, 2008; COD 4071996). The relaxed volume is 3.2% smaller. In the measured cell, the relaxed fractional coordinates put every atom but H within 0.07 Å of its measured place, and every H within 0.20 Å. A measured place of H is often rough, above all where it was found with X-rays, which hardly see H and put it too near the atom that it is bonded to.", "Measured: volume 11.03 Å³/atom (123 K, diffraction)."], "structure": {"cell": {"a": 3.881, "b": 18.801, "c": 10.548, "beta": 92.49}, "sites": [["C", "4e", 0.045, 0.1361, 0.2742], ["C", "4e", 0.0641, 0.094, 0.0552], ["C", "4e", 0.1157, 0.6533, 0.4855], ["C", "4e", 0.1391, 0.6964, 0.2706], ["C", "4e", 0.1339, 0.1259, 0.4041], ["C", "4e", 0.1457, 0.0835, 0.1855], ["C", "4e", 0.2191, 0.7047, 0.3979], ["C", "4e", 0.3094, 0.0663, 0.4486], ["C", "4e", 0.3227, 0.0226, 0.2315], ["C", "4e", 0.4036, 0.0121, 0.3591], ["H", "4e", 0.059, 0.1666, 0.4706], ["H", "4e", 0.1473, 0.0549, 0.9872], ["H", "4e", 0.1815, 0.6599, 0.5857], ["H", "4e", 0.2191, 0.7359, 0.2029], ["H", "4e", 0.3654, 0.7509, 0.4306], ["H", "4e", 0.3941, 0.5175, 0.6632], ["B", "4e", 0.4082, 0.0549, 0.5903], ["Br", "4e", 0.2974, 0.13, 0.7098]], "relaxed_in": "r²SCAN+rVV10", "before_relaxation": {"source": "a measured one from the Crystallography Open Database", "space_group": "P2_1/c", "cell": {"a": 3.932, "b": 19.055, "c": 10.609, "beta": 92.27}, "sites": [["C", "4e", 0.0515, 0.1358, 0.2764], ["C", "4e", 0.0661, 0.0947, 0.0577], ["C", "4e", 0.1084, 0.6537, 0.482], ["C", "4e", 0.1283, 0.6959, 0.2673], ["C", "4e", 0.14, 0.125, 0.4063], ["C", "4e", 0.1482, 0.0838, 0.188], ["C", "4e", 0.2077, 0.7046, 0.3938], ["C", "4e", 0.312, 0.0659, 0.4497], ["C", "4e", 0.3219, 0.0231, 0.233], ["C", "4e", 0.4029, 0.0123, 0.3596], ["H", "4e", 0.0787, 0.1597, 0.4655], ["H", "4e", 0.1326, 0.061, 0.9976], ["H", "4e", 0.1626, 0.6603, 0.5692], ["H", "4e", 0.1948, 0.7306, 0.2089], ["H", "4e", 0.3299, 0.745, 0.422], ["H", "4e", 0.3852, 0.5116, 0.674], ["B", "4e", 0.4123, 0.0542, 0.5908], ["Br", "4e", 0.3072, 0.1282, 0.7103]]}}, "notes_on_the_results": {"notes": ["DFT reaches this structure both by itself and after a learned potential has taken the relaxation's first steps. No distortion of lower symmetry was looked for, except any that an order of spins or orbitals brings, so the crystal may be unstable against one.", "The strongest bonds, judged by their lengths, form separate C₂₀H₁₂B₂Br₂ groups, and the shortest contact between those is H–H at 2.32 Å. Between atoms other than H it is C–C at 3.42 Å.", "The formation energy is relative to graphite, H₂ molecules, α-rhombohedral B and solid Br₂.", "No moments survive from a start with parallel spins.", "The band gap is indirect, from the zone-boundary point k = (0, 0, 0.5) to the zone-boundary point k = (0.5, 0, 0). The least direct gap lies at the zone-boundary point k = (0, 0, 0.5). Here k is in the reciprocal axes of the conventional cell."]}, "run_times": {"relaxation_and_ground_state": ["The learned potential PET-MAD, first guess at the structure, which DFT may not use (72 atoms): 33 s on 4 vCPUs (AMD EPYC).", "r²SCAN+rVV10 single point, 2 runs (72 atoms, 12 k-points, spin-polarised): 14 to 26 s each on 16 vCPUs.", "r²SCAN+rVV10 relaxation, 5 runs (72 atoms): from 7 s (12 k-points, 2 steps) to 35 s (12 k-points, 11 steps) on 16 vCPUs, summing to 1.7 min.", "r²SCAN+rVV10 single point with band energies, 3 runs (72 atoms, 12 k-points): from 12 s (bands at 17 k-points) to 32 s (bands at 41 k-points) on 16 vCPUs, summing to 61 s.", "Together these used 57 vCPU-minutes."]}}